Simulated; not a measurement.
{"formula": "Cu5O2(SeO3)2Cl2", "space_group": "P2_1/c", "property": "magnetic ground state among collinear orders", "method": {"name": "r²SCAN", "program": "dft", "known_error": "On insulators without a U in our tests, it told rightly whether a magnet has a net moment or is an antiferromagnet in 124 of 135, missed measured ordered moments by 0.4 μB on average, and gave an order to 9 of 22 that really have none. Its competing phases and elements may have used any of our builds. Put on one zero, their energies agreed within 0.13 meV per atom in nine of ten, but about one magnetic run in fifty ended in another state."}, "notes": ["The moments are spins alone, and a site's is that within a sphere whose radius is about 0.4 of its atom's shortest bond.", "A label such as Cu1 counts that element's sites, in the structure's order."], "caution": "Some of these results are doubtful; see the notes after them.", "values": {"magnetic_order": "antiferromagnetic", "kind_of_order_is_decided_in_this_method": true, "net_moment_μB_per_formula_unit": 0.0, "site_moments_μB": {"Cu1": [0.59, -0.59], "Cu2": [0.63, -0.63], "Cu3": [0.61, -0.61], "Cl": [0.07, -0.07], "O1": [0.06, -0.06], "O3": [0.22, -0.22]}, "list_of_orders": [{"order": "the ground state's order (spins opposed in none of the Cu2–Cu2 pairs at 2.93 Å, none of the Cu2–Cu3 pairs at 2.95 Å, all of the Cu1–Cu2 pairs at 3.01 Å and all of the Cu1–Cu3 pairs at 3.57 Å)", "energy_meV_per_magnetic_atom": -25}, {"order": "spins opposed in none of the Cu2–Cu2 pairs at 2.93 Å, all of the Cu2–Cu3 pairs at 2.95 Å, none of the Cu1–Cu2 pairs at 3.01 Å and all of the Cu1–Cu3 pairs at 3.57 Å", "energy_meV_per_magnetic_atom": -22}, {"order": "spins opposed in none of the Cu2–Cu2 pairs at 2.93 Å, none of the Cu2–Cu3 pairs at 2.95 Å, half of the Cu1–Cu2 pairs at 3.01 Å and half of the Cu1–Cu3 pairs at 3.57 Å", "energy_meV_per_magnetic_atom": -22}, {"order": "spins opposed in all of the Cu2–Cu2 pairs at 2.93 Å, all of the Cu2–Cu3 pairs at 2.95 Å, none of the Cu1–Cu2 pairs at 3.01 Å and all of the Cu1–Cu3 pairs at 3.57 Å", "energy_meV_per_magnetic_atom": -19.6}, {"order": "parallel spins", "energy_meV_per_magnetic_atom": 0}]}, "structure": {"cell": {"a": 5.46, "b": 8.142, "c": 11.06, "beta": 99.37}, "sites": [["Cu", "2a", 0, 0, 0], ["Cu", "4e", 0.4781, 0.0766, 0.8802], ["Cu", "4e", 0.4805, 0.2165, 0.6164], ["Se", "4e", 0.1388, 0.0891, 0.2866], ["Cl", "4e", 0.2799, 0.6556, 0.0241], ["O", "4e", 0.0748, 0.5636, 0.3404], ["O", "4e", 0.2877, 0.2345, 0.7514], ["O", "4e", 0.3271, 0.0992, 0.0264], ["O", "4e", 0.3543, 0.5591, 0.7619]], "relaxed_in": "r²SCAN", "starting_structure": "a measured one from the Crystallography Open Database"}, "ground_state": {"method": "r²SCAN", "program": "dft", "energy_above_hull_meV_per_atom": 0}, "notes_on_the_results": {"notes": ["By their coarse meshes of k-points, the list's energies can be several meV off.", "Spins are parallel out to 2.94 Å, and opposed in all of the Cu1–Cu2 pairs at 3.01 Å and in none of the Cu2–Cu3 pairs at 3.11 Å. The spins form alternating (001) layers, 1.3 to 2.9 Å apart.", "This is the lowest state found from 84 collinear starts. The list's distances and energies, per Cu, are from rougher runs with fewer k-points, on the structure relaxed from parallel spins. With the two compared states relaxed and with the full k-points, this state lies 29 meV per Cu below parallel spins. The list leaves out further states, from −19.5 up.", "Without a U, the gap in r²SCAN of a compound with moments on an open d shell can be several times too narrow."]}}